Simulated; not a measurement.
{"material": "amorphous Hf₀.₉Y₀.₁O₁.₆₇N₀.₁₉ on 4H-SiC", "family": "amorphous insulators on GaN and silicon carbide", "design": {"channel": "4H-SiC", "host": "Hf", "guest": "Y", "share": 0.1, "nitrogen": 0.1}, "what": "one periodic stack of amorphous Hf₀.₉Y₀.₁O₁.₆₇N₀.₁₉ and 4H-SiC(0001), with two interfaces", "formula": "Hf29Y3C120H24N7O64Si120", "method": "Quenched from the melt with the learned potential PET-MAD, and partly relaxed in r²SCAN with the channel's inner planes held. The barriers use this stack's line-up, HSE06 edges for the channel, and dielectric-dependent PBE0 edges for the vibrating glass. The channel is two mirrored halves, whose backs are capped with hydrogen and face each other across a gap.", "check_against_measurements": {"summary": "Barriers for holes were compared with 18 photoemission values from three groups, mostly of simple oxides on GaN. A change of insulator within one group's values was 0.63 eV off, against 1.03 eV for predicting no change, but among the metal oxides alone it was hardly better than predicting no change. Barriers for electrons failed the same check (1.6 eV off, no better than no change), and oxynitrides, the interface's own dipole and the other properties are unchecked.", "properties": {"barrier for holes": {"bar": "missed, with an error in a change of 0.63 eV, where 0.5 was allowed and predicting no change gives 1.03", "least_change_taken_as_resolved": "0.65 eV"}}, "failed": {"barrier for electrons": "an error in a change of 1.63 eV, against a bar of 0.50 and 1.60 for predicting no change"}}, "known_limit": "Against 12 measured cases on GaN and SiC, ten of this method's conduction edges were within about 0.8 eV, as often high as low. MgO's was about 3 eV too low, and that of an oxide of Al and Ti 1.5 eV too high. So a change in the barrier for electrons between insulators was no better than predicting none.", "caveats": ["By our own rule, a cell is partly crystallised if its cations' strongest Bragg peak is over half a perfect crystal's. Glassy ones have 0.15 to 0.4 of it, and some lie between.", "The hybrid's gaps of these glasses can miss those of real films by about 2 eV either way. Silica's is 9.9 eV against a measured 8.9 (Afanas'ev and Stesmans, 2000), and MgO's barriers on GaN are 2.3 eV for holes and 0.1 for electrons, against a measured 1.2 and 2.8 (Supardan and colleagues, 2019)."], "against_photoemission": "This very pair wasn't compared. In the check's HfO₂ on 4H-SiC, the insulator's conduction edge over the channel's valence edge is 0.23 eV above one group's measured value, and the barrier for holes is 0.57 eV above one group's measured value. Nitrogen moves the valence edge, and this design may miss by another amount.", "quench_ps": 13.8, "partly_crystallised": false, "strongest_bragg_peak_of_the_cations": 0.25, "barriers_ev": {"electrons": 0.672, "holes": 1.439}, "r2scan_gap_at_one_k_point_ev": 3.03, "largest_force_left_ev_angstrom": 0.04, "structure_from_learned_potential": {"lattice_angstrom": [[9.228, 5.328, 0.0], [-9.228, 5.328, 0.0], [0.0, 0.0, 43.675]], "sites_fractional": [["Si", 0.9983, 0.5034, 0.6271], ["Si", 0.1649, 0.8391, 0.6275], ["Si", 0.003, 0.0066, 0.627], ["Si", 0.1643, 0.3369, 0.6271], ["Si", 0.3325, 0.6671, 0.6284], ["Si", 0.3373, 0.1697, 0.6261], ["Si", 0.4992, 0.5005, 0.6264], ["Si", 0.6704, 0.8374, 0.6289], ["Si", 0.4936, 0.9946, 0.6281], ["Si", 0.67, 0.3414, 0.6273], ["Si", 0.8313, 0.6693, 0.6289], ["Si", 0.8324, 0.1676, 0.6283], ["C", 0.1673, 0.6707, 0.6139], ["C", 0.3326, 0.001, 0.6124], ["C", 0.1694, 0.1715, 0.6132], ["C", 0.3321, 0.5016, 0.6133], ["C", 0.5008, 0.8326, 0.6141], ["C", 0.5018, 0.3362, 0.6123], ["C", 0.6659, 0.6693, 0.6136], ["C", 0.8347, 0.0035, 0.6134], ["C", 0.664, 0.1667, 0.615], ["C", 0.8347, 0.5057, 0.6127], ["C", 0.998, 0.8365, 0.6139], ["C", 0.9971, 0.3345, 0.613], ["Si", 0.1669, 0.6676, 0.5702], ["Si", 0.3333, 0.9999, 0.5696], ["Si", 0.167, 0.1675, 0.5697], ["Si", 0.3331, 0.5005, 0.5698], ["Si", 0.5002, 0.833, 0.5704], ["Si", 0.5005, 0.3338, 0.5694], ["Si", 0.6666, 0.6673, 0.5702], ["Si", 0.8334, 0.0006, 0.57], ["Si", 0.6661, 0.1665, 0.5706], ["Si", 0.8335, 0.5012, 0.5698], ["Si", 0.9993, 0.8335, 0.5701], ["Si", 0.9992, 0.3332, 0.5699], ["C", 0.1667, 0.5, 0.5555], ["C", 0.3333, 0.8333, 0.5555], ["C", 0.1667, 1.0, 0.5555], ["C", 0.3333, 0.3333, 0.5555], ["C", 0.5, 0.6667, 0.5555], ["C", 0.5, 0.1667, 0.5555], ["C", 0.6667, 0.5, 0.5555], ["C", 0.8333, 0.8333, 0.5555], ["C", 0.6667, 1.0, 0.5555], ["C", 0.8333, 0.3333, 0.5555], ["C", 0.0, 0.6667, 0.5555], ["C", 0.0, 0.1667, 0.5555], ["Si", 0.1667, 0.5, 0.5122], ["Si", 0.3333, 0.8333, 0.5122], ["Si", 0.1667, 1.0, 0.5122], ["Si", 0.3333, 0.3333, 0.5122], ["Si", 0.5, 0.6667, 0.5122], ["Si", 0.5, 0.1667, 0.5122], ["Si", 0.6667, 0.5, 0.5122], ["Si", 0.8333, 0.8333, 0.5122], ["Si", 0.6667, 1.0, 0.5122], ["Si", 0.8333, 0.3333, 0.5122], ["Si", 0.0, 0.6667, 0.5122], ["Si", 0.0, 0.1667, 0.5122], ["C", 0.1667, 0.6667, 0.4977], ["C", 0.3333, 0.0, 0.4977], ["C", 0.1667, 0.1667, 0.4977], ["C", 0.3333, 0.5, 0.4977], ["C", 0.5, 0.8333, 0.4977], ["C", 0.5, 0.3333, 0.4977], ["C", 0.6667, 0.6667, 0.4977], ["C", 0.8333, 0.0, 0.4977], ["C", 0.6667, 0.1667, 0.4977], ["C", 0.8333, 0.5, 0.4977], ["C", 0.0, 0.8333, 0.4977], ["C", 0.0, 0.3333, 0.4977], ["Si", 0.1667, 0.6667, 0.4545], ["Si", 0.3333, 0.0, 0.4545], ["Si", 0.1667, 0.1667, 0.4545], ["Si", 0.3333, 0.5, 0.4545], ["Si", 0.5, 0.8333, 0.4545], ["Si", 0.5, 0.3333, 0.4545], ["Si", 0.6667, 0.6667, 0.4545], ["Si", 0.8333, 0.0, 0.4545], ["Si", 0.6667, 0.1667, 0.4545], ["Si", 0.8333, 0.5, 0.4545], ["Si", 0.0, 0.8333, 0.4545], ["Si", 0.0, 0.3333, 0.4545], ["C", 1.0, 0.5, 0.4402], ["C", 0.1667, 0.8333, 0.4402], ["C", 0.0, 0.0, 0.4402], ["C", 0.1667, 0.3333, 0.4402], ["C", 0.3333, 0.6667, 0.4402], ["C", 0.3333, 0.1667, 0.4402], ["C", 0.5, 0.5, 0.4402], ["C", 0.6667, 0.8333, 0.4402], ["C", 0.5, 1.0, 0.4402], ["C", 0.6667, 0.3333, 0.4402], ["C", 0.8333, 0.6667, 0.4402], ["C", 0.8333, 0.1667, 0.4402], ["Si", 1.0, 0.5, 0.3969], ["Si", 0.1667, 0.8333, 0.3969], ["Si", 0.0, 0.0, 0.3969], ["Si", 0.1667, 0.3333, 0.3969], ["Si", 0.3333, 0.6667, 0.3969], ["Si", 0.3333, 0.1667, 0.3969], ["Si", 0.5, 0.5, 0.3969], ["Si", 0.6667, 0.8333, 0.3969], ["Si", 0.5, 1.0, 0.3969], ["Si", 0.6667, 0.3333, 0.3969], ["Si", 0.8333, 0.6667, 0.3969], ["Si", 0.8333, 0.1667, 0.3969], ["C", 0.1667, 0.6667, 0.3824], ["C", 0.3333, 0.0, 0.3824], ["C", 0.1667, 0.1667, 0.3824], ["C", 0.3333, 0.5, 0.3824], ["C", 0.5, 0.8333, 0.3824], ["C", 0.5, 0.3333, 0.3824], ["C", 0.6667, 0.6667, 0.3824], ["C", 0.8333, 0.0, 0.3824], ["C", 0.6667, 0.1667, 0.3824], ["C", 0.8333, 0.5, 0.3824], ["C", 0.0, 0.8333, 0.3824], ["C", 0.0, 0.3333, 0.3824], ["H", 0.1667, 0.6667, 0.3579], ["H", 0.3333, 0.0, 0.3579], ["H", 0.1667, 0.1667, 0.3579], ["H", 0.3333, 0.5, 0.3579], ["H", 0.5, 0.8333, 0.3579], ["H", 0.5, 0.3333, 0.3579], ["H", 0.6667, 0.6667, 0.3579], ["H", 0.8333, 0.0, 0.3579], ["H", 0.6667, 0.1667, 0.3579], ["H", 0.8333, 0.5, 0.3579], ["H", 0.0, 0.8333, 0.3579], ["H", 0.0, 0.3333, 0.3579], ["Si", 0.9979, 0.5016, 0.9999], ["Si", 0.1698, 0.832, 0.9972], ["Si", 0.0001, 0.0026, 0.0007], ["Si", 0.165, 0.3368, 0.0001], ["Si", 0.334, 0.6672, 0.9998], ["Si", 0.3282, 0.1692, 1.0], ["Si", 0.5026, 0.5009, 0.9998], ["Si", 0.6674, 0.8373, 0.0005], ["Si", 0.4977, 0.0013, 0.9992], ["Si", 0.6631, 0.3308, 0.0002], ["Si", 0.8335, 0.6688, 0.0004], ["Si", 0.8331, 0.1675, 0.0008], ["C", 0.1669, 0.667, 0.0139], ["C", 0.3311, 0.0011, 0.0134], ["C", 0.1638, 0.1697, 0.0147], ["C", 0.3349, 0.5011, 0.0138], ["C", 0.4998, 0.8351, 0.0139], ["C", 0.4986, 0.3334, 0.0147], ["C", 0.667, 0.6696, 0.014], ["C", 0.833, 0.0012, 0.0151], ["C", 0.6654, 0.1664, 0.0143], ["C", 0.83, 0.5002, 0.0139], ["C", 0.0028, 0.8342, 0.0131], ["C", 0.9988, 0.3351, 0.0145], ["Si", 0.1668, 0.6671, 0.0573], ["Si", 0.3326, 0.9998, 0.0571], ["Si", 0.1662, 0.1673, 0.0578], ["Si", 0.3336, 0.5001, 0.0574], ["Si", 0.4999, 0.8337, 0.0575], ["Si", 0.4997, 0.3332, 0.0577], ["Si", 0.6667, 0.6671, 0.0576], ["Si", 0.8331, 0.0002, 0.058], ["Si", 0.6661, 0.1665, 0.0576], ["Si", 0.8326, 0.4999, 0.0575], ["Si", 0.0011, 0.8333, 0.0571], ["Si", 1.0, 0.3337, 0.0577], ["C", 0.1667, 0.5, 0.0719], ["C", 0.3333, 0.8333, 0.0719], ["C", 0.1667, 1.0, 0.0719], ["C", 0.3333, 0.3333, 0.0719], ["C", 0.5, 0.6667, 0.0719], ["C", 0.5, 0.1667, 0.0719], ["C", 0.6667, 0.5, 0.0719], ["C", 0.8333, 0.8333, 0.0719], ["C", 0.6667, 1.0, 0.0719], ["C", 0.8333, 0.3333, 0.0719], ["C", 0.0, 0.6667, 0.0719], ["C", 0.0, 0.1667, 0.0719], ["Si", 0.1667, 0.5, 0.1153], ["Si", 0.3333, 0.8333, 0.1153], ["Si", 0.1667, 1.0, 0.1153], ["Si", 0.3333, 0.3333, 0.1153], ["Si", 0.5, 0.6667, 0.1153], ["Si", 0.5, 0.1667, 0.1153], ["Si", 0.6667, 0.5, 0.1153], ["Si", 0.8333, 0.8333, 0.1153], ["Si", 0.6667, 1.0, 0.1153], ["Si", 0.8333, 0.3333, 0.1153], ["Si", 0.0, 0.6667, 0.1153], ["Si", 0.0, 0.1667, 0.1153], ["C", 0.1667, 0.6667, 0.1297], ["C", 0.3333, 0.0, 0.1297], ["C", 0.1667, 0.1667, 0.1297], ["C", 0.3333, 0.5, 0.1297], ["C", 0.5, 0.8333, 0.1297], ["C", 0.5, 0.3333, 0.1297], ["C", 0.6667, 0.6667, 0.1297], ["C", 0.8333, 0.0, 0.1297], ["C", 0.6667, 0.1667, 0.1297], ["C", 0.8333, 0.5, 0.1297], ["C", 0.0, 0.8333, 0.1297], ["C", 0.0, 0.3333, 0.1297], ["Si", 0.1667, 0.6667, 0.173], ["Si", 0.3333, 0.0, 0.173], ["Si", 0.1667, 0.1667, 0.173], ["Si", 0.3333, 0.5, 0.173], ["Si", 0.5, 0.8333, 0.173], ["Si", 0.5, 0.3333, 0.173], ["Si", 0.6667, 0.6667, 0.173], ["Si", 0.8333, 0.0, 0.173], ["Si", 0.6667, 0.1667, 0.173], ["Si", 0.8333, 0.5, 0.173], ["Si", 0.0, 0.8333, 0.173], ["Si", 0.0, 0.3333, 0.173], ["C", 1.0, 0.5, 0.1872], ["C", 0.1667, 0.8333, 0.1872], ["C", 0.0, 0.0, 0.1872], ["C", 0.1667, 0.3333, 0.1872], ["C", 0.3333, 0.6667, 0.1872], ["C", 0.3333, 0.1667, 0.1872], ["C", 0.5, 0.5, 0.1872], ["C", 0.6667, 0.8333, 0.1872], ["C", 0.5, 1.0, 0.1872], ["C", 0.6667, 0.3333, 0.1872], ["C", 0.8333, 0.6667, 0.1872], ["C", 0.8333, 0.1667, 0.1872], ["Si", 1.0, 0.5, 0.2306], ["Si", 0.1667, 0.8333, 0.2306], ["Si", 0.0, 0.0, 0.2306], ["Si", 0.1667, 0.3333, 0.2306], ["Si", 0.3333, 0.6667, 0.2306], ["Si", 0.3333, 0.1667, 0.2306], ["Si", 0.5, 0.5, 0.2306], ["Si", 0.6667, 0.8333, 0.2306], ["Si", 0.5, 1.0, 0.2306], ["Si", 0.6667, 0.3333, 0.2306], ["Si", 0.8333, 0.6667, 0.2306], ["Si", 0.8333, 0.1667, 0.2306], ["C", 0.1667, 0.6667, 0.245], ["C", 0.3333, 0.0, 0.245], ["C", 0.1667, 0.1667, 0.245], ["C", 0.3333, 0.5, 0.245], ["C", 0.5, 0.8333, 0.245], ["C", 0.5, 0.3333, 0.245], ["C", 0.6667, 0.6667, 0.245], ["C", 0.8333, 0.0, 0.245], ["C", 0.6667, 0.1667, 0.245], ["C", 0.8333, 0.5, 0.245], ["C", 0.0, 0.8333, 0.245], ["C", 0.0, 0.3333, 0.245], ["H", 0.1667, 0.6667, 0.2695], ["H", 0.3333, 0.0, 0.2695], ["H", 0.1667, 0.1667, 0.2695], ["H", 0.3333, 0.5, 0.2695], ["H", 0.5, 0.8333, 0.2695], ["H", 0.5, 0.3333, 0.2695], ["H", 0.6667, 0.6667, 0.2695], ["H", 0.8333, 0.0, 0.2695], ["H", 0.6667, 0.1667, 0.2695], ["H", 0.8333, 0.5, 0.2695], ["H", 0.0, 0.8333, 0.2695], ["H", 0.0, 0.3333, 0.2695], ["O", 0.3122, 0.0046, 0.9024], ["O", 0.6522, 0.3234, 0.9619], ["O", 0.7447, 0.7284, 0.8515], ["Hf", 0.2821, 0.797, 0.6933], ["Y", 0.5474, 0.1746, 0.6936], ["Y", 0.9903, 0.3581, 0.9306], ["O", 0.6812, 0.8537, 0.9618], ["O", 0.9463, 0.1729, 0.7199], ["O", 0.9173, 0.5758, 0.8402], ["O", 0.7235, 0.9418, 0.7352], ["O", 0.3182, 0.1144, 0.8496], ["O", 0.4707, 0.9739, 0.6657], ["O", 0.4174, 0.5403, 0.9055], ["O", 0.1598, 0.3477, 0.6649], ["O", 0.4221, 0.846, 0.7276], ["O", 0.7986, 0.6134, 0.7367], ["Hf", 0.4252, 0.9924, 0.8654], ["O", 0.9885, 0.4982, 0.963], ["Hf", 0.2924, 0.7614, 0.9295], ["O", 0.6455, 0.9025, 0.8433], ["O", 0.1843, 0.8217, 0.9596], ["N", 0.6255, 0.1569, 0.8548], ["O", 0.1825, 0.1617, 0.7938], ["O", 0.9268, 0.2866, 0.8446], ["Hf", 0.8523, 0.8504, 0.9352], ["O", 0.7733, 0.2863, 0.791], ["O", 0.6735, 0.3571, 0.6644], ["O", 0.6138, 0.7446, 0.7908], ["N", 0.1769, 0.2541, 0.8987], ["O", 0.4436, 0.1881, 0.778], ["O", 0.6275, 0.1513, 0.7395], ["O", 0.0408, 0.3383, 0.7775], ["Hf", 0.8186, 0.1699, 0.7571], ["O", 0.263, 0.267, 0.7143], ["O", 0.1678, 0.8549, 0.6651], ["O", 0.7864, 0.1863, 0.9072], ["O", 0.9009, 0.3825, 0.7326], ["Hf", 0.0911, 0.7644, 0.8146], ["O", 0.9955, 0.9272, 0.7202], ["O", 0.8351, 0.5138, 0.902], ["O", 0.9345, 0.8097, 0.7928], ["Hf", 0.1305, 0.0606, 0.8762], ["Hf", 0.8839, 0.6887, 0.8745], ["Y", 0.6695, 0.3786, 0.7624], ["Hf", 0.443, 0.7604, 0.8143], ["O", 0.8409, 0.1672, 0.667], ["O", 0.0623, 0.8549, 0.8515], ["O", 0.3413, 0.6714, 0.9621], ["O", 0.4926, 0.4923, 0.6642], ["O", 0.9933, 0.4969, 0.6644], ["Hf", 0.6643, 0.0082, 0.9341], ["O", 0.1168, 0.7023, 0.7247], ["N", 0.3179, 0.1813, 0.961], ["O", 0.2019, 0.8823, 0.7764], ["Hf", 0.7833, 0.1006, 0.8656], ["O", 0.9643, 0.0524, 0.8483], ["O", 0.7658, 0.934, 0.9028], ["O", 0.5223, 0.9331, 0.7837], ["O", 0.5684, 0.3613, 0.7186], ["Hf", 0.19, 0.077, 0.6969], ["O", 0.8169, 0.6658, 0.666], ["Hf", 0.9898, 0.3546, 0.6938], ["O", 0.0016, 0.6077, 0.7804], ["O", 0.2472, 0.3412, 0.8369], ["Hf", 0.761, 0.3517, 0.832], ["O", 0.1822, 0.4925, 0.7165], ["N", 0.4831, 0.8737, 0.9001], ["Hf", 0.4094, 0.0006, 0.7602], ["Hf", 0.4424, 0.1393, 0.936], ["O", 0.3443, 0.1666, 0.6637], ["Hf", 0.055, 0.2234, 0.8124], ["N", 0.4984, 0.0035, 0.9594], ["Hf", 0.3721, 0.252, 0.815], ["Hf", 0.112, 0.5321, 0.7574], ["Hf", 0.5377, 0.7668, 0.7478], ["Hf", 0.6665, 0.5524, 0.6988], ["O", 0.3081, 0.8345, 0.8328], ["O", 0.3202, 0.0119, 0.7163], ["O", 0.99, 0.9965, 0.9635], ["Hf", 0.5761, 0.736, 0.8811], ["O", 0.5023, 0.3295, 0.9133], ["O", 0.6952, 0.8569, 0.6662], ["O", 0.3262, 0.6634, 0.6666], ["O", 0.8587, 0.061, 0.7928], ["O", 0.0164, 0.0251, 0.6652], ["Hf", 0.3378, 0.4627, 0.6971], ["Hf", 0.847, 0.9823, 0.697], ["O", 0.1662, 0.348, 0.9619], ["O", 0.6032, 0.3924, 0.8159], ["Hf", 0.996, 0.7709, 0.7483], ["O", 0.831, 0.164, 0.9631], ["N", 0.5234, 0.6106, 0.72], ["Hf", 0.7994, 0.8646, 0.814], ["O", 0.1706, 0.5669, 0.9042], ["O", 0.7085, 0.6677, 0.908], ["O", 0.8235, 0.6713, 0.9619], ["Hf", 0.2573, 0.4681, 0.8749], ["O", 0.9981, 0.8813, 0.9032], ["Hf", 0.3266, 0.3532, 0.9339], ["O", 0.5125, 0.4981, 0.9621], ["O", 0.3159, 0.6427, 0.7775], ["N", 0.4121, 0.6316, 0.8503], ["Hf", 0.6868, 0.4899, 0.9321]]}, "structure_after_r2scan": {"lattice_angstrom": [[9.228, 5.328, 0.0], [-9.228, 5.328, 0.0], [0.0, 0.0, 43.675]], "sites_fractional": [["Si", 0.9995, 0.5015, 0.6278], ["Si", 0.165, 0.8366, 0.6277], ["Si", 0.0026, 0.0046, 0.6274], ["Si", 0.1647, 0.3337, 0.6268], ["Si", 0.3331, 0.6649, 0.6278], ["Si", 0.3376, 0.1673, 0.626], ["Si", 0.4984, 0.4981, 0.6265], ["Si", 0.6708, 0.8367, 0.6292], ["Si", 0.4922, 0.991, 0.6273], ["Si", 0.6687, 0.3405, 0.6272], ["Si", 0.831, 0.6679, 0.6293], ["Si", 0.8298, 0.169, 0.628], ["C", 0.1671, 0.6691, 0.614], ["C", 0.3316, 0.9985, 0.6121], ["C", 0.1691, 0.1688, 0.6132], ["C", 0.332, 0.4993, 0.6131], ["C", 0.5015, 0.8307, 0.6136], ["C", 0.5012, 0.3347, 0.6121], ["C", 0.6656, 0.6677, 0.614], ["C", 0.835, 0.0039, 0.6139], ["C", 0.6614, 0.1657, 0.6145], ["C", 0.8354, 0.5044, 0.6133], ["C", 0.9977, 0.8346, 0.6141], ["C", 0.998, 0.3336, 0.613], ["Si", 0.1667, 0.6672, 0.5703], ["Si", 0.3329, 0.9994, 0.5695], ["Si", 0.1669, 0.1669, 0.5698], ["Si", 0.3331, 0.5, 0.5698], ["Si", 0.5005, 0.8325, 0.5702], ["Si", 0.5003, 0.3335, 0.5694], ["Si", 0.6665, 0.667, 0.5704], ["Si", 0.8336, 0.0007, 0.5703], ["Si", 0.6653, 0.1663, 0.5704], ["Si", 0.8338, 0.5011, 0.5701], ["Si", 0.9992, 0.8331, 0.5703], ["Si", 0.9994, 0.3331, 0.5699], ["C", 0.1667, 0.5, 0.5555], ["C", 0.3333, 0.8333, 0.5555], ["C", 0.1667, 1.0, 0.5555], ["C", 0.3333, 0.3333, 0.5555], ["C", 0.5, 0.6667, 0.5555], ["C", 0.5, 0.1667, 0.5555], ["C", 0.6667, 0.5, 0.5555], ["C", 0.8333, 0.8333, 0.5555], ["C", 0.6667, 1.0, 0.5555], ["C", 0.8333, 0.3333, 0.5555], ["C", 0.0, 0.6667, 0.5555], ["C", 0.0, 0.1667, 0.5555], ["Si", 0.1667, 0.5, 0.5122], ["Si", 0.3333, 0.8333, 0.5122], ["Si", 0.1667, 1.0, 0.5122], ["Si", 0.3333, 0.3333, 0.5122], ["Si", 0.5, 0.6667, 0.5122], ["Si", 0.5, 0.1667, 0.5122], ["Si", 0.6667, 0.5, 0.5122], ["Si", 0.8333, 0.8333, 0.5122], ["Si", 0.6667, 1.0, 0.5122], ["Si", 0.8333, 0.3333, 0.5122], ["Si", 0.0, 0.6667, 0.5122], ["Si", 0.0, 0.1667, 0.5122], ["C", 0.1667, 0.6667, 0.4977], ["C", 0.3333, 0.0, 0.4977], ["C", 0.1667, 0.1667, 0.4977], ["C", 0.3333, 0.5, 0.4977], ["C", 0.5, 0.8333, 0.4977], ["C", 0.5, 0.3333, 0.4977], ["C", 0.6667, 0.6667, 0.4977], ["C", 0.8333, 0.0, 0.4977], ["C", 0.6667, 0.1667, 0.4977], ["C", 0.8333, 0.5, 0.4977], ["C", 0.0, 0.8333, 0.4977], ["C", 0.0, 0.3333, 0.4977], ["Si", 0.1667, 0.6667, 0.4545], ["Si", 0.3333, 0.0, 0.4545], ["Si", 0.1667, 0.1667, 0.4545], ["Si", 0.3333, 0.5, 0.4545], ["Si", 0.5, 0.8333, 0.4545], ["Si", 0.5, 0.3333, 0.4545], ["Si", 0.6667, 0.6667, 0.4545], ["Si", 0.8333, 0.0, 0.4545], ["Si", 0.6667, 0.1667, 0.4545], ["Si", 0.8333, 0.5, 0.4545], ["Si", 0.0, 0.8333, 0.4545], ["Si", 0.0, 0.3333, 0.4545], ["C", 1.0, 0.5, 0.4402], ["C", 0.1667, 0.8333, 0.4402], ["C", 0.0, 0.0, 0.4402], ["C", 0.1667, 0.3333, 0.4402], ["C", 0.3333, 0.6667, 0.4402], ["C", 0.3333, 0.1667, 0.4402], ["C", 0.5, 0.5, 0.4402], ["C", 0.6667, 0.8333, 0.4402], ["C", 0.5, 1.0, 0.4402], ["C", 0.6667, 0.3333, 0.4402], ["C", 0.8333, 0.6667, 0.4402], ["C", 0.8333, 0.1667, 0.4402], ["Si", 1.0, 0.5, 0.3969], ["Si", 0.1667, 0.8333, 0.3969], ["Si", 0.0, 0.0, 0.3969], ["Si", 0.1667, 0.3333, 0.3969], ["Si", 0.3333, 0.6667, 0.3969], ["Si", 0.3333, 0.1667, 0.3969], ["Si", 0.5, 0.5, 0.3969], ["Si", 0.6667, 0.8333, 0.3969], ["Si", 0.5, 1.0, 0.3969], ["Si", 0.6667, 0.3333, 0.3969], ["Si", 0.8333, 0.6667, 0.3969], ["Si", 0.8333, 0.1667, 0.3969], ["C", 0.1667, 0.6667, 0.3824], ["C", 0.3333, 0.0, 0.3824], ["C", 0.1667, 0.1667, 0.3824], ["C", 0.3333, 0.5, 0.3824], ["C", 0.5, 0.8333, 0.3824], ["C", 0.5, 0.3333, 0.3824], ["C", 0.6667, 0.6667, 0.3824], ["C", 0.8333, 0.0, 0.3824], ["C", 0.6667, 0.1667, 0.3824], ["C", 0.8333, 0.5, 0.3824], ["C", 0.0, 0.8333, 0.3824], ["C", 0.0, 0.3333, 0.3824], ["H", 0.1667, 0.6667, 0.3579], ["H", 0.3333, 0.0, 0.3579], ["H", 0.1667, 0.1667, 0.3579], ["H", 0.3333, 0.5, 0.3579], ["H", 0.5, 0.8333, 0.3579], ["H", 0.5, 0.3333, 0.3579], ["H", 0.6667, 0.6667, 0.3579], ["H", 0.8333, 0.0, 0.3579], ["H", 0.6667, 0.1667, 0.3579], ["H", 0.8333, 0.5, 0.3579], ["H", 0.0, 0.8333, 0.3579], ["H", 0.0, 0.3333, 0.3579], ["Si", 0.9989, 0.4996, 0.0], ["Si", 0.1707, 0.8293, 0.9973], ["Si", 0.0006, 0.9995, 0.0004], ["Si", 0.1654, 0.3343, 0.9997], ["Si", 0.3349, 0.6645, 0.9998], ["Si", 0.3291, 0.1657, 0.0001], ["Si", 0.5029, 0.4978, 0.9997], ["Si", 0.669, 0.8345, 0.0004], ["Si", 0.4995, 0.9981, 0.9989], ["Si", 0.6637, 0.3275, 0.0007], ["Si", 0.8339, 0.6655, 0.0007], ["Si", 0.8339, 0.1655, 0.0006], ["C", 0.168, 0.6647, 0.014], ["C", 0.3325, 0.9985, 0.0133], ["C", 0.1644, 0.1672, 0.0144], ["C", 0.3354, 0.4985, 0.0136], ["C", 0.501, 0.8323, 0.0138], ["C", 0.4992, 0.3309, 0.0147], ["C", 0.6674, 0.6669, 0.014], ["C", 0.8342, 0.9994, 0.0149], ["C", 0.6662, 0.1636, 0.0144], ["C", 0.8308, 0.4977, 0.0141], ["C", 0.0034, 0.8317, 0.0131], ["C", 0.9997, 0.3331, 0.0143], ["Si", 0.167, 0.6666, 0.0572], ["Si", 0.333, 0.9994, 0.057], ["Si", 0.1661, 0.1669, 0.0576], ["Si", 0.3336, 0.4996, 0.0573], ["Si", 0.5002, 0.8334, 0.0573], ["Si", 0.4997, 0.3328, 0.0577], ["Si", 0.6665, 0.6667, 0.0576], ["Si", 0.8334, 0.9999, 0.0578], ["Si", 0.6661, 0.1658, 0.0576], ["Si", 0.8327, 0.4995, 0.0576], ["Si", 0.0013, 0.8329, 0.0571], ["Si", 0.0001, 0.3332, 0.0575], ["C", 0.1667, 0.5, 0.0719], ["C", 0.3333, 0.8333, 0.0719], ["C", 0.1667, 1.0, 0.0719], ["C", 0.3333, 0.3333, 0.0719], ["C", 0.5, 0.6667, 0.0719], ["C", 0.5, 0.1667, 0.0719], ["C", 0.6667, 0.5, 0.0719], ["C", 0.8333, 0.8333, 0.0719], ["C", 0.6667, 1.0, 0.0719], ["C", 0.8333, 0.3333, 0.0719], ["C", 0.0, 0.6667, 0.0719], ["C", 0.0, 0.1667, 0.0719], ["Si", 0.1667, 0.5, 0.1153], ["Si", 0.3333, 0.8333, 0.1153], ["Si", 0.1667, 1.0, 0.1153], ["Si", 0.3333, 0.3333, 0.1153], ["Si", 0.5, 0.6667, 0.1153], ["Si", 0.5, 0.1667, 0.1153], ["Si", 0.6667, 0.5, 0.1153], ["Si", 0.8333, 0.8333, 0.1153], ["Si", 0.6667, 1.0, 0.1153], ["Si", 0.8333, 0.3333, 0.1153], ["Si", 0.0, 0.6667, 0.1153], ["Si", 0.0, 0.1667, 0.1153], ["C", 0.1667, 0.6667, 0.1297], ["C", 0.3333, 0.0, 0.1297], ["C", 0.1667, 0.1667, 0.1297], ["C", 0.3333, 0.5, 0.1297], ["C", 0.5, 0.8333, 0.1297], ["C", 0.5, 0.3333, 0.1297], ["C", 0.6667, 0.6667, 0.1297], ["C", 0.8333, 0.0, 0.1297], ["C", 0.6667, 0.1667, 0.1297], ["C", 0.8333, 0.5, 0.1297], ["C", 0.0, 0.8333, 0.1297], ["C", 0.0, 0.3333, 0.1297], ["Si", 0.1667, 0.6667, 0.173], ["Si", 0.3333, 0.0, 0.173], ["Si", 0.1667, 0.1667, 0.173], ["Si", 0.3333, 0.5, 0.173], ["Si", 0.5, 0.8333, 0.173], ["Si", 0.5, 0.3333, 0.173], ["Si", 0.6667, 0.6667, 0.173], ["Si", 0.8333, 0.0, 0.173], ["Si", 0.6667, 0.1667, 0.173], ["Si", 0.8333, 0.5, 0.173], ["Si", 0.0, 0.8333, 0.173], ["Si", 0.0, 0.3333, 0.173], ["C", 1.0, 0.5, 0.1872], ["C", 0.1667, 0.8333, 0.1872], ["C", 0.0, 0.0, 0.1872], ["C", 0.1667, 0.3333, 0.1872], ["C", 0.3333, 0.6667, 0.1872], ["C", 0.3333, 0.1667, 0.1872], ["C", 0.5, 0.5, 0.1872], ["C", 0.6667, 0.8333, 0.1872], ["C", 0.5, 1.0, 0.1872], ["C", 0.6667, 0.3333, 0.1872], ["C", 0.8333, 0.6667, 0.1872], ["C", 0.8333, 0.1667, 0.1872], ["Si", 1.0, 0.5, 0.2306], ["Si", 0.1667, 0.8333, 0.2306], ["Si", 0.0, 0.0, 0.2306], ["Si", 0.1667, 0.3333, 0.2306], ["Si", 0.3333, 0.6667, 0.2306], ["Si", 0.3333, 0.1667, 0.2306], ["Si", 0.5, 0.5, 0.2306], ["Si", 0.6667, 0.8333, 0.2306], ["Si", 0.5, 1.0, 0.2306], ["Si", 0.6667, 0.3333, 0.2306], ["Si", 0.8333, 0.6667, 0.2306], ["Si", 0.8333, 0.1667, 0.2306], ["C", 0.1667, 0.6667, 0.245], ["C", 0.3333, 0.0, 0.245], ["C", 0.1667, 0.1667, 0.245], ["C", 0.3333, 0.5, 0.245], ["C", 0.5, 0.8333, 0.245], ["C", 0.5, 0.3333, 0.245], ["C", 0.6667, 0.6667, 0.245], ["C", 0.8333, 0.0, 0.245], ["C", 0.6667, 0.1667, 0.245], ["C", 0.8333, 0.5, 0.245], ["C", 0.0, 0.8333, 0.245], ["C", 0.0, 0.3333, 0.245], ["H", 0.1667, 0.6667, 0.2695], ["H", 0.3333, 0.0, 0.2695], ["H", 0.1667, 0.1667, 0.2695], ["H", 0.3333, 0.5, 0.2695], ["H", 0.5, 0.8333, 0.2695], ["H", 0.5, 0.3333, 0.2695], ["H", 0.6667, 0.6667, 0.2695], ["H", 0.8333, 0.0, 0.2695], ["H", 0.6667, 0.1667, 0.2695], ["H", 0.8333, 0.5, 0.2695], ["H", 0.0, 0.8333, 0.2695], ["H", 0.0, 0.3333, 0.2695], ["O", 0.3163, 0.9907, 0.9026], ["O", 0.6525, 0.3161, 0.9625], ["O", 0.7508, 0.7103, 0.8516], ["Hf", 0.287, 0.7861, 0.693], ["Y", 0.5675, 0.1615, 0.6925], ["Y", 0.9851, 0.3614, 0.9293], ["O", 0.6852, 0.8484, 0.9618], ["O", 0.9353, 0.1441, 0.7166], ["O", 0.9236, 0.5583, 0.841], ["O", 0.7269, 0.9121, 0.737], ["O", 0.3264, 0.099, 0.8495], ["O", 0.4686, 0.9645, 0.6646], ["O", 0.4191, 0.5278, 0.9052], ["O", 0.1608, 0.3377, 0.6648], ["O", 0.4249, 0.8226, 0.7272], ["O", 0.8014, 0.5873, 0.7357], ["Hf", 0.4311, 0.9767, 0.8652], ["O", 0.9905, 0.4978, 0.9632], ["Hf", 0.2949, 0.7584, 0.9296], ["O", 0.6518, 0.8845, 0.8431], ["O", 0.1863, 0.819, 0.9598], ["N", 0.6323, 0.1385, 0.8538], ["O", 0.1876, 0.1363, 0.7947], ["O", 0.9348, 0.2697, 0.8441], ["Hf", 0.8569, 0.8412, 0.9352], ["O", 0.78, 0.2644, 0.7902], ["O", 0.6716, 0.358, 0.6645], ["O", 0.6174, 0.7241, 0.791], ["N", 0.1839, 0.2411, 0.8976], ["O", 0.4486, 0.1673, 0.7782], ["O", 0.6344, 0.1303, 0.7389], ["O", 0.0482, 0.314, 0.7763], ["Hf", 0.8234, 0.1459, 0.7565], ["O", 0.2553, 0.2367, 0.7152], ["O", 0.1698, 0.8503, 0.6657], ["O", 0.7928, 0.1756, 0.9062], ["O", 0.9068, 0.363, 0.7327], ["Hf", 0.0957, 0.746, 0.8146], ["O", 0.0013, 0.9002, 0.7201], ["O", 0.8439, 0.5029, 0.9045], ["O", 0.9389, 0.7886, 0.7928], ["Hf", 0.1384, 0.0441, 0.8763], ["Hf", 0.8904, 0.6738, 0.8749], ["Y", 0.6729, 0.3555, 0.7618], ["Hf", 0.449, 0.7443, 0.814], ["O", 0.8261, 0.1795, 0.6659], ["O", 0.0696, 0.8371, 0.8519], ["O", 0.3422, 0.6674, 0.9621], ["O", 0.4908, 0.4826, 0.6642], ["O", 0.9999, 0.4936, 0.6651], ["Hf", 0.6705, 0.0016, 0.9343], ["O", 0.1219, 0.6826, 0.7247], ["N", 0.321, 0.1742, 0.9609], ["O", 0.2068, 0.8611, 0.7761], ["Hf", 0.7912, 0.0842, 0.8654], ["O", 0.9707, 0.0337, 0.8482], ["O", 0.7698, 0.9231, 0.903], ["O", 0.5252, 0.9149, 0.7835], ["O", 0.5665, 0.3346, 0.7184], ["Hf", 0.1943, 0.0525, 0.6956], ["O", 0.8173, 0.6661, 0.6668], ["Hf", 0.9902, 0.34, 0.6926], ["O", 0.008, 0.5857, 0.7809], ["O", 0.2554, 0.3276, 0.8357], ["Hf", 0.7691, 0.3327, 0.8311], ["O", 0.1867, 0.4712, 0.7166], ["N", 0.488, 0.8623, 0.8998], ["Hf", 0.4134, 0.9819, 0.7595], ["Hf", 0.445, 0.1326, 0.936], ["O", 0.3464, 0.1615, 0.6634], ["Hf", 0.0618, 0.2022, 0.8121], ["N", 0.5008, 0.9955, 0.9589], ["Hf", 0.3789, 0.2367, 0.815], ["Hf", 0.1167, 0.509, 0.7571], ["Hf", 0.5353, 0.7385, 0.7479], ["Hf", 0.6664, 0.5254, 0.6975], ["O", 0.3131, 0.8168, 0.8329], ["O", 0.333, 0.9976, 0.7153], ["O", 0.991, 0.991, 0.9631], ["Hf", 0.5801, 0.7215, 0.8812], ["O", 0.5063, 0.3212, 0.9133], ["O", 0.696, 0.8555, 0.6665], ["O", 0.3273, 0.6586, 0.6656], ["O", 0.865, 0.0397, 0.7925], ["O", 0.0163, 0.0165, 0.6657], ["Hf", 0.3359, 0.4317, 0.6984], ["Hf", 0.8479, 0.944, 0.6992], ["O", 0.167, 0.3438, 0.9615], ["O", 0.6129, 0.374, 0.8149], ["Hf", 0.9974, 0.7435, 0.7484], ["O", 0.8311, 0.1617, 0.9629], ["N", 0.5243, 0.5825, 0.7207], ["Hf", 0.8025, 0.8434, 0.8137], ["O", 0.176, 0.5604, 0.9036], ["O", 0.7126, 0.6559, 0.9079], ["O", 0.8242, 0.6643, 0.9623], ["Hf", 0.2601, 0.4547, 0.8744], ["O", 0.0022, 0.868, 0.9034], ["Hf", 0.3248, 0.3433, 0.9341], ["O", 0.5125, 0.4913, 0.962], ["O", 0.3213, 0.6204, 0.7776], ["N", 0.4176, 0.6162, 0.8503], ["Hf", 0.6881, 0.4816, 0.9328]]}, "definitions": "The barrier for holes is the channel's valence edge less the insulator's, and that for electrons is the insulator's conduction edge less the channel's. By our own rule, the glass's valence edge passes over one filled level for every 20 anions, which in oxides usually puts it 0.2 to 0.7 eV under the highest, and with nitrogen can put it further. Its conduction edge passes over up to as many empty levels that are spread over fewer than ten atoms.", "run_times": ["r²SCAN and HSE06 on the channel's crystal (8 atoms): 8 s on 16 vCPUs (Intel Xeon).", "melt, quench and vibrations of the glass with PET-MAD, 6 runs (100 atoms): 1,628 to 2,664 s each on 4 vCPUs (AMD EPYC).", "r²SCAN relaxation of the glass in the DFT code, 6 runs (100 atoms): 300 to 1,150 s each on 16 vCPUs (Intel Xeon).", "levels of the glass in the DFT code, once with HSE06 and twice with dielectric-dependent PBE0, 6 runs (100 atoms): 595 to 1,118 s each on 16 vCPUs (Intel Xeon).", "melt and quench of the insulator on the channel with PET-MAD, 10 runs (271 atoms): 1,139 to 1,731 s each on 16 vCPUs (AMD EPYC).", "r²SCAN relaxation of the stack in the DFT code, 10 runs (367 atoms): 329 to 711 s each on 16 vCPUs (Intel Xeon)."]}